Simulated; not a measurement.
{"material": "amorphous SiO₂/largely crystalline HfO₂ with an oxide layer of 75% Al and 25% Ga", "family": "dipole layers between amorphous silica and largely crystalline hafnia", "design": {"dopant": "Ga", "codopant": "Al", "share": 75}, "added_cations_1e14_per_cm2": {"Al": 5.44, "Ga": 1.81}, "method": "Learned potentials made this structure. NEP89 quenched the two films, and PET-MAD relaxed them, and then, with every mass set to 25 u, melted the middle of the stack at 5000 K, held it at 3200 K for 4.5 ps, cooled it to 1400 K in 9 ps and then to 100 K, and relaxed it. r²SCAN at 500 eV (PAW, Γ point, dipole correction) then relaxed it for up to 12 steps, towards 0.12 eV/Å. Atoms tagged 0 stayed where the potentials put them, and those tagged 2 moved as one body. The undoped stacks' and crystalline oxides' values were calculated beforehand in the DFT code, with the same PAW files. A threshold shift is the vacuum step of a blank, which is the same stack with a layer of HfO₂, less this stack's.", "check_against_measurements": "This method missed its check: for six elements, differences between mean shifts were 0.32 V off, where 0.25 was allowed and predicting no change gives 0.44. That supports a large change's direction, and not its size. The other quantities are unchecked. Measured with Al alone, in other stacks: +40 mV for each 10¹⁴/cm² (Suarez-Segovia et al., IEEE Electron Device Letters), and +0.12 V for 0.56 nm of its oxide (Zheng et al., IEEE Transactions on Electron Devices, 2022). No measured shift was compared for Ga.", "limits": "There is no silicon channel, gate metal or fixed charge, and the layer was put at the interface by hand. The potentials have no explicit long-range electrostatics. PET-MAD's energies favour large dipoles more than r²SCAN's do, so it probably exaggerates differences between layers. The slab's free faces can set its gap. The melt's height is fixed by an assumed volume for each oxide, which the added thickness mostly repeats.", "note": "This is one small glass. Its step scatters from glass to glass by 0.6 to 1.2 V, depending on the layer, so only the mean of many is a prediction. A state's shares are as the DFT code divides it among the atoms, and another division would give other shares.", "zero_of_the_shifts": "The blank only adds HfO₂ to HfO₂, which should shift nothing, yet its vacuum step lies 0.26 ± 0.05 V from that of the stack with no layer, for an unknown cause. So the zero of these shifts is unsure by about that much, and those from the blank were mostly more negative than the measured ones.", "threshold_shift_of_all_cells_V": {"mean": 0.193, "standard_error": 0.076, "cells": 128, "mean_from_the_stack_with_no_layer": 0.458}, "r2SCAN": {"vacuum_step_hafnia_less_silica_eV": -2.119, "slab_gap_eV": 3.253, "highest_filled_state_shares": {"O": 0.93, "Si": 0.0, "Hf": 0.01, "Al": 0.05, "Ga": 0.0}, "lowest_empty_state_shares": {"O": 0.41, "Si": 0.0, "Hf": 0.59, "Al": 0.0, "Ga": 0.0}, "threshold_shift_V": 0.594, "largest_force_left_eV_per_angstrom": 0.069, "dopants": {"Al": {"effective_coordination_number": 4.16, "oxygen_bond_angstrom": 1.799, "share_of_its_oxygens_on_Si": 0.22, "share_of_its_oxygens_on_Hf": 0.61}, "Ga": {"effective_coordination_number": 4.39, "oxygen_bond_angstrom": 1.902, "share_of_its_oxygens_on_Si": 0.11, "share_of_its_oxygens_on_Hf": 0.89}}, "Si_O_Si_bridges": 43, "oxygens_on_one_Si": 10, "O_O_bonds": 0}, "structure_from_the_learned_potentials": {"cell_angstrom": [10.5, 10.5, 29.0], "elements": "O Si Si O O O Si O O O O Si O Si Si O Si Si O O O Si Si O O O O O O O O O Si O O O Si Si O O O Si O O O O Si O Si O Si O O O O Si O O Si Si O O Si Si O O Si O Si O O O Hf O O Hf O O Hf O O O Hf Hf Hf O O Hf O O Hf O O Hf O O O Hf O O O O O O Hf Hf O O O O O O O O O O O Hf Hf O O O O O O Hf Hf O O Hf O O Hf Hf Hf O O O O Hf O Hf Hf Hf O O O Al Al O Al O O Ga O O O O Ga O O Al Al Al", "tags": "11011110011110101111101110110111100101000000001100000110011111001001000012212211222112212211122211111112211121121222122111212212221122222111122111111111111111111111", "positions_angstrom": [[1.726, 2.842, 9.826], [1.631, 7.862, 9.546], [0.545, 3.571, 9.062], [0.951, 2.193, 12.205], [10.377, 4.556, 10.15], [5.993, 3.447, 12.328], [5.095, 2.163, 12.005], [4.433, 6.752, 5.475], [5.133, 9.379, 5.971], [9.125, 9.461, 11.185], [4.859, 5.489, 9.713], [9.995, 6.057, 10.682], [9.815, 0.654, 12.985], [8.955, 9.348, 7.111], [6.447, 0.324, 14.251], [5.259, 4.156, 5.531], [9.073, 9.599, 12.84], [0.22, 9.651, 16.676], [9.866, 8.417, 13.555], [5.384, 1.65, 10.488], [7.521, 5.417, 12.499], [8.358, 6.497, 8.365], [3.32, 9.887, 11.047], [6.987, 1.236, 15.481], [3.504, 2.587, 12.001], [4.256, 7.725, 7.912], [8.576, 6.408, 9.964], [10.196, 6.014, 12.231], [6.817, 6.023, 8.289], [5.611, 1.138, 13.13], [0.437, 8.775, 19.488], [5.256, 9.799, 14.815], [5.733, 0.269, 9.707], [9.848, 2.943, 8.088], [9.446, 10.3, 8.325], [3.372, 10.3, 12.566], [4.066, 5.213, 5.909], [2.249, 2.068, 11.113], [5.896, 3.523, 7.941], [5.955, 1.586, 6.016], [10.474, 4.151, 5.798], [6.244, 3.152, 6.395], [1.408, 8.662, 8.148], [2.59, 8.597, 5.908], [10.284, 9.016, 6.186], [8.441, 7.936, 7.685], [7.379, 4.032, 11.725], [9.678, 1.329, 10.38], [6.064, 0.06, 6.629], [7.864, 3.404, 6.209], [1.165, 8.214, 6.615], [2.559, 4.74, 5.461], [1.379, 4.453, 7.964], [7.318, 0.071, 9.846], [2.569, 0.673, 10.39], [1.242, 4.994, 6.413], [0.971, 6.608, 6.444], [2.488, 6.505, 9.431], [9.815, 1.9, 11.876], [8.917, 10.461, 9.887], [4.799, 9.64, 10.401], [7.137, 4.091, 10.124], [9.262, 3.897, 6.873], [3.867, 6.323, 8.702], [2.343, 8.684, 10.701], [5.434, 0.229, 8.129], [4.122, 8.143, 6.314], [0.235, 7.338, 10.035], [6.134, 4.733, 9.002], [9.126, 5.378, 7.515], [7.634, 10.082, 6.472], [3.843, 5.244, 7.508], [0.08, 2.199, 18.038], [5.519, 7.643, 21.722], [5.518, 10.366, 21.529], [7.071, 5.791, 14.403], [9.019, 7.642, 21.721], [7.271, 5.156, 23.483], [0.183, 7.086, 17.977], [5.082, 3.15, 17.042], [9.021, 10.366, 21.529], [0.268, 2.716, 23.533], [9.019, 3.863, 23.11], [8.804, 4.922, 19.452], [7.142, 2.41, 17.136], [3.768, 5.157, 23.484], [9.017, 2.392, 21.721], [3.86, 7.326, 18.115], [3.768, 7.965, 23.535], [7.268, 2.715, 23.539], [9.133, 10.022, 19.308], [0.253, 0.996, 19.89], [8.853, 6.079, 17.814], [9.02, 9.112, 23.112], [0.269, 7.964, 23.535], [0.27, 10.407, 23.486], [9.432, 9.006, 17.51], [1.89, 4.616, 19.398], [3.911, 7.585, 16.111], [9.177, 5.817, 14.836], [7.24, 6.156, 19.974], [5.554, 8.713, 17.765], [3.492, 9.002, 19.203], [0.268, 5.157, 23.484], [2.019, 3.862, 23.11], [1.033, 1.178, 14.398], [7.203, 4.418, 15.965], [2.481, 0.088, 14.942], [7.269, 10.405, 23.486], [3.635, 0.998, 19.738], [5.215, 5.805, 17.642], [9.02, 5.116, 21.526], [0.366, 5.217, 16.823], [2.02, 10.365, 21.529], [5.519, 5.117, 21.527], [5.519, 2.392, 21.723], [7.291, 9.643, 19.738], [5.519, 3.863, 23.11], [7.268, 6.528, 22.01], [3.883, 3.854, 19.593], [8.719, 1.153, 18.226], [0.141, 6.112, 19.844], [2.019, 2.391, 21.721], [9.141, 3.255, 17.029], [3.769, 2.716, 23.536], [3.768, 1.276, 22.012], [5.599, 4.988, 19.436], [7.269, 7.964, 23.537], [2.018, 5.116, 21.527], [2.019, 9.112, 23.111], [0.008, 3.642, 19.439], [3.14, 4.949, 15.961], [0.268, 6.527, 22.009], [5.52, 9.113, 23.112], [0.267, 1.276, 22.01], [2.018, 7.643, 21.719], [3.769, 10.406, 23.487], [2.075, 2.891, 18.148], [1.076, 2.912, 15.277], [1.882, 10.153, 19.471], [4.113, 6.417, 19.937], [7.268, 1.277, 22.012], [3.768, 6.528, 22.009], [5.424, 10.054, 19.262], [6.992, 7.568, 15.139], [5.067, 5.54, 14.646], [1.47, 6.01, 14.423], [9.073, 4.944, 16.388], [10.396, 6.681, 13.8], [3.435, 7.815, 13.643], [4.875, 4.713, 16.23], [8.671, 3.01, 12.108], [7.199, 3.709, 18.967], [5.634, 8.346, 15.957], [7.605, 9.966, 13.459], [5.808, 1.227, 18.334], [10.256, 0.137, 15.499], [1.054, 0.261, 17.638], [3.984, 2.382, 18.427], [2.111, 6.306, 18.291], [1.102, 8.306, 16.576], [1.481, 4.628, 15.595], [3.554, 9.465, 14.075], [3.327, 6.484, 14.743]]}, "structure_after_r2SCAN": {"cell_angstrom": [10.5, 10.5, 29.0], "elements": "O Si Si O O O Si O O O O Si O Si Si O Si Si O O O Si Si O O O O O O O O O Si O O O Si Si O O O Si O O O O Si O Si O Si O O O O Si O O Si Si O O Si Si O O Si O Si O O O Hf O O Hf O O Hf O O O Hf Hf Hf O O Hf O O Hf O O Hf O O O Hf O O O O O O Hf Hf O O O O O O O O O O O Hf Hf O O O O O O Hf Hf O O Hf O O Hf Hf Hf O O O O Hf O Hf Hf Hf O O O Al Al O Al O O Ga O O O O Ga O O Al Al Al", "tags": "11011110011110101111101110110111100101000000001100000110011111001001000012212211222112212211122211111112211121121222122111212212221122222111122111111111111111111111", "positions_angstrom": [[1.699, 2.826, 9.845], [1.607, 7.842, 9.536], [0.545, 3.571, 9.062], [0.871, 2.124, 12.204], [10.367, 4.542, 10.16], [5.93, 3.426, 12.318], [5.034, 2.134, 12.008], [4.433, 6.752, 5.475], [5.133, 9.379, 5.971], [9.09, 9.44, 11.186], [4.861, 5.49, 9.712], [9.96, 6.041, 10.672], [9.669, 0.648, 12.984], [8.955, 9.348, 7.111], [6.308, 0.257, 14.257], [5.259, 4.156, 5.531], [8.945, 9.578, 12.832], [-0.058, 9.59, 16.65], [9.723, 8.405, 13.581], [5.357, 1.59, 10.512], [7.406, 5.421, 12.508], [8.358, 6.497, 8.365], [3.272, 9.852, 11.033], [6.84, 1.151, 15.502], [3.446, 2.56, 12.001], [4.256, 7.725, 7.912], [8.541, 6.398, 9.968], [10.092, 6.023, 12.228], [6.817, 6.023, 8.289], [5.517, 1.143, 13.172], [0.153, 8.672, 19.46], [5.1, 9.744, 14.812], [5.699, 0.22, 9.708], [9.848, 2.943, 8.088], [9.446, 10.3, 8.325], [3.378, 10.27, 12.544], [4.066, 5.213, 5.909], [2.192, 2.029, 11.125], [5.896, 3.523, 7.941], [5.955, 1.586, 6.016], [10.474, 4.151, 5.798], [6.244, 3.152, 6.395], [1.408, 8.662, 8.148], [2.59, 8.597, 5.908], [10.284, 9.016, 6.186], [8.441, 7.936, 7.685], [7.315, 4.032, 11.732], [9.579, 1.327, 10.38], [6.064, 0.06, 6.629], [7.864, 3.404, 6.209], [1.165, 8.214, 6.615], [2.559, 4.74, 5.461], [1.379, 4.453, 7.964], [7.279, -0.012, 9.844], [2.511, 0.643, 10.392], [1.242, 4.994, 6.413], [0.971, 6.608, 6.444], [2.491, 6.505, 9.433], [9.723, 1.892, 11.869], [8.877, 10.433, 9.877], [4.733, 9.592, 10.357], [7.119, 4.076, 10.13], [9.262, 3.897, 6.873], [3.867, 6.323, 8.702], [2.26, 8.669, 10.723], [5.434, 0.229, 8.129], [4.122, 8.143, 6.314], [0.207, 7.295, 9.986], [6.134, 4.733, 9.002], [9.126, 5.378, 7.515], [7.634, 10.082, 6.472], [3.843, 5.244, 7.508], [-0.168, 2.132, 18.008], [5.229, 7.484, 21.711], [5.228, 10.208, 21.518], [6.861, 5.758, 14.397], [8.729, 7.484, 21.71], [6.981, 4.998, 23.472], [-0.077, 7.024, 17.979], [4.853, 3.117, 16.997], [8.731, 10.207, 21.518], [-0.022, 2.557, 23.522], [8.729, 3.705, 23.099], [8.549, 4.822, 19.427], [6.901, 2.369, 17.112], [3.478, 4.998, 23.473], [8.727, 2.233, 21.71], [3.616, 7.234, 18.111], [3.478, 7.806, 23.525], [6.978, 2.556, 23.528], [8.863, 9.995, 19.272], [-0.033, 0.886, 19.878], [8.604, 6.008, 17.805], [8.73, 8.954, 23.101], [-0.021, 7.806, 23.524], [-0.02, 10.249, 23.475], [9.139, 8.982, 17.483], [1.631, 4.531, 19.366], [3.69, 7.544, 16.117], [8.981, 5.793, 14.838], [6.968, 6.031, 19.963], [5.31, 8.648, 17.797], [3.212, 8.892, 19.206], [-0.022, 4.999, 23.473], [1.73, 3.704, 23.099], [0.84, 1.149, 14.394], [6.988, 4.368, 15.937], [2.302, 0.06, 14.883], [6.979, 10.247, 23.475], [3.339, 0.892, 19.734], [4.997, 5.742, 17.64], [8.731, 4.958, 21.515], [0.144, 5.137, 16.839], [1.73, 10.207, 21.518], [5.23, 4.958, 21.517], [5.23, 2.233, 21.712], [6.994, 9.807, 19.738], [5.23, 3.705, 23.1], [6.978, 6.369, 21.999], [3.621, 3.733, 19.558], [8.459, 1.124, 18.201], [-0.133, 6.004, 19.836], [1.73, 2.232, 21.71], [8.901, 3.218, 17.03], [3.479, 2.557, 23.526], [3.479, 1.118, 22.001], [5.332, 4.869, 19.416], [6.98, 7.806, 23.527], [1.728, 4.958, 21.516], [1.729, 8.954, 23.1], [-0.233, 3.54, 19.43], [2.928, 4.922, 15.967], [-0.022, 6.368, 21.998], [5.23, 8.954, 23.101], [-0.022, 1.118, 22.0], [1.728, 7.484, 21.708], [3.479, 10.248, 23.476], [1.829, 2.806, 18.108], [0.863, 2.887, 15.26], [1.607, 10.038, 19.46], [3.829, 6.281, 19.923], [6.978, 1.118, 22.001], [3.478, 6.369, 21.999], [5.105, 10.014, 19.251], [6.789, 7.515, 15.178], [4.854, 5.518, 14.625], [1.269, 5.983, 14.445], [8.856, 4.894, 16.369], [10.211, 6.662, 13.811], [3.224, 7.791, 13.646], [4.663, 4.682, 16.202], [8.618, 3.028, 12.132], [6.94, 3.605, 18.96], [5.421, 8.292, 15.984], [7.463, 9.921, 13.432], [5.447, 1.181, 18.273], [10.04, 0.127, 15.491], [0.788, 0.172, 17.637], [3.737, 2.282, 18.371], [1.848, 6.255, 18.292], [0.802, 8.231, 16.542], [1.272, 4.597, 15.602], [3.403, 9.435, 14.051], [3.105, 6.458, 14.732]]}, "run_times": ["melt and quench of 2 cells with the learned potential PET-MAD, 64 runs (164 atoms): 2,020 to 6,448 s each on 4 vCPUs (AMD EPYC, Intel Xeon).", "r²SCAN relaxation, 128 runs (164 atoms): 102 to 666 s each on 16 vCPUs (AMD EPYC, Intel Xeon).", "HSE06 single point, 4 runs (164 atoms): 408 to 1,128 s each on 16 vCPUs (AMD EPYC, Intel Xeon)."]}